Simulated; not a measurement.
{"formula": "BaSrFe4O8", "space_group": "Imm2", "property": "magnetic ground state among collinear orders", "method": {"name": "r²SCAN+U (U = 2.5 eV on Fe)", "program": "dft", "known_error": "On oxides and halides with a U in our tests, it told rightly whether a magnet has a net moment or is an antiferromagnet in 158 of 184, missed measured ordered moments by 0.3 μB on average, and gave an order to 10 of 11 that really have none. Its competing phases and elements may have used any of our builds. Put on one zero, their energies agreed within 0.13 meV per atom in nine of ten, but about one magnetic run in fifty ended in another state."}, "notes": ["The moments are spins alone, and a site's is that within a sphere whose radius is about 0.4 of its atom's shortest bond.", "In our tests on oxides, the gap in r²SCAN with a U missed measured ones by 0.5 eV on average, and was about as often too wide as too narrow."], "caution": "Some of these results are doubtful; see the notes after them.", "structure": {"cell": {"a": 8.416, "b": 9.423, "c": 5.293}, "sites": [["Ba", "2a", 0, 0, 0], ["Sr", "2b", 0, 0.5, 0.4371], ["Fe", "8e", 0.211, 0.3331, 0.9635], ["O", "4c", 0.1977, 0, 0.588], ["O", "4d", 0, 0.3281, 0.0652], ["O", "8e", 0.215, 0.335, 0.6099]], "relaxed_in": "r²SCAN+U (U = 2.5 eV on Fe)", "starting_structure": "a calculated one from the Open Quantum Materials Database"}, "values": {"magnetic_order": "antiferromagnetic", "kind_of_order_is_decided_in_this_method": true, "net_moment_μB_per_formula_unit": 0.0, "site_moments_μB": {"Fe": [3.66, -3.66]}, "list_of_orders": [{"order": "the ground state's order (spins opposed in all of the Fe–Fe pairs at 3.16 Å and all at 3.57 Å)", "energy_meV_per_magnetic_atom": -290}, {"order": "spins opposed in 2/3 of the Fe–Fe pairs at 3.16 Å and all at 3.57 Å", "energy_meV_per_magnetic_atom": -222}, {"order": "spins opposed in all of the Fe–Fe pairs at 3.16 Å and none at 3.57 Å", "energy_meV_per_magnetic_atom": -199}, {"order": "spins opposed in 1/3 of the Fe–Fe pairs at 3.16 Å and all at 3.57 Å", "energy_meV_per_magnetic_atom": -165}, {"order": "parallel spins", "energy_meV_per_magnetic_atom": 0}]}, "ground_state": {"method": "r²SCAN+U", "program": "dft", "energy_above_hull_meV_per_atom": 0}, "notes_on_the_results": {"notes": ["By their coarse meshes of k-points, the list's energies can be several meV off.", "Spins are opposed in all of the Fe–Fe pairs at 3.14 Å and in all at 3.55 Å. The pairs that O bridges at over 140° are Fe–O–Fe at 3.55 Å (146°), all opposed.", "This is the lowest state found from 11 collinear starts. The list's distances and energies, per Fe, are from rougher runs with fewer k-points, on the structure relaxed from parallel spins. With the two compared states relaxed and with the full k-points, this state lies 306 meV per Fe below parallel spins. The list leaves out further states, from −146 up."]}}